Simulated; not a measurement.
{"material": "amorphous Zn₇₀Zr₂₂In₈ oxide", "family": "amorphous oxide semiconductors", "design": {"base": "Zn", "second": "Zr", "second_percent": 22, "third": "In", "third_percent": 8, "fourth": null, "fourth_percent": 0}, "nominal_atomic_percent": {"In": 3.54, "O": 55.75, "Zn": 30.97, "Zr": 9.73}, "method": "The learned potential PET-MAD-S 1.6 cooled 6 melts of about 102 atoms (starting temperature 3300 to 4000 K) at 73 to 89 K/ps, with its pressure corrected to DFT's, to 45% of their starting temperature, and then to 300 K in a few ps. r²SCAN+rVV10 then relaxed each glass's atoms and volume at 0 K. Springs kept the hot anions from pairing. So fast a quench leaves more disorder than a real glass has, and the composition may really crystallise or unmix. VASP then calculated the cells in r²SCAN+rVV10 at one k-point, without spin. A cell counts as relaxed if no force is over 0.15 eV/Å. A learned potential proposes how the ions follow a strain or a field, and directions in which it slides are pinned. That can leave one cell's modulus a fifth too high. The moduli are Voigt's averages, an upper bound. Neighbours are counted within 1.32 times the cation's usual distance to its three nearest anions, and their means are over the cations. The mean bond length averages each kind of bond's median. The formation energy is from the elements' crystals and molecules, whose runs had their own cutoff and k-meshes, with no correction. The electrons' responses are plain r²SCAN's. ε∞ is from our DFT code, by perturbation theory on a 3×3×3 mesh, with the cells as VASP had relaxed them. The ions' part of κ is VASP's, with Born charges from a finite field at one k-point. The spectrum is VASP's, of independent electrons on a 3×3×3 mesh, with the empty bands raised by HSE06's shift. Tauc's line is fitted where α is 30,000 to 200,000 per cm, and no gap is given where it ends well below the cells' lowest transitions. The index is at 633 nm, from our DFT code's ε∞, with that spectrum's dispersion.", "check_against_measurements": {"summary": "Against measurements on dense films and bulk glasses of oxides and oxynitrides, this method's mean error, and its root-mean-square error in a change, were: density 1% low and 5% (45 cases); Young's modulus 18% low and 21% (29 cases); index 1% high and 3% (34 cases); dielectric constant κ 3% low and 37% (76 cases); Tauc gap 13% low and 23% (31 cases, and 1 with no value). Over amorphous materials of all sorts, they were 1% high and 2% for 50 bond lengths, and 1% high and 13% for 53 coordination numbers. No formation energy or thermal conductivity was compared. Those cases had ε∞ from VASP's finite field at one k-point, so the index and κ with our DFT code's ε∞ haven't been compared with measurements.", "properties": {"density": {"bar": "met", "least_change_taken_as_resolved": "12%"}, "Young's modulus": {"bar": "missed, with an error in a change of 21% (23% among films), against a bar of 11% and 64% for predicting no change", "least_change_taken_as_resolved": "26%"}, "refractive index": {"bar": "missed, with an error in a change of 4.1% among films, against a bar of 3.5% and 19% for predicting no change", "least_change_taken_as_resolved": "7%"}, "dielectric constant κ": {"bar": "missed, with an error in a change of 37% (45% among films), against a bar of 15% and 90% for predicting no change", "least_change_taken_as_resolved": "57%"}, "mean bond length": {"bar": "missed, with an error in a change of 2.7% among films, against a bar of 2% and 22% for predicting no change", "least_change_taken_as_resolved": "4%"}, "mean coordination number": {"bar": "missed, with an error in a change of 13% (15% among films), against a bar of 10% and 69% for predicting no change", "least_change_taken_as_resolved": "17%"}}}, "density_g_per_cm3": {"mean": 5.596, "standard_error": 0.018, "cells": 6}, "youngs_modulus_gpa": {"mean": 97.869, "standard_error": 3.654, "cells": 6}, "refractive_index": {"mean": 2.101, "standard_error": 0.001, "cells": 4}, "static_dielectric_constant": {"mean": 16.338, "standard_error": 0.567, "cells": 4}, "mean_coordination": {"mean": 4.719, "standard_error": 0.037, "cells": 6}, "mean_bond_length_angstrom": {"mean": 2.038, "standard_error": 0.004, "cells": 6}, "formation_energy_ev_per_atom": {"mean": -2.139, "standard_error": 0.01, "cells": 6}, "reuss_lower_bound_on_youngs_modulus_gpa": 89.946, "neighbours": {"In": {"O": {"number": 5.409, "median_distance_angstrom": 2.14}}, "O": {"In": {"number": 0.35, "median_distance_angstrom": 2.14}, "Zn": {"number": 2.35, "median_distance_angstrom": 1.989}, "Zr": {"number": 1.047, "median_distance_angstrom": 2.113}}, "Zn": {"O": {"number": 4.228, "median_distance_angstrom": 1.989}}, "Zr": {"O": {"number": 6.034, "median_distance_angstrom": 2.113}}}, "notes_on_the_results": {"remarks": ["HSE06's highest filled and lowest empty levels at Γ, which may be a defect's, lie 3.22, 3.26, 3.23, 3.30 eV apart in the cells. It puts the six levels on each side of the gap 1.24 eV further apart, on average, than r²SCAN does.", "No Tauc gap is given, since the fitted line ends below the cells' lowest transitions.", "The cells' own indices are 2.105, 2.102, 2.098, 2.100, and those cells' mean density is 5.619 g/cm³."]}, "run_times": ["melt and quench on the learned potential PET-MAD-S 1.6, 6 runs (97 to 104 atoms): 2,281 to 3,398 s each on 16 vCPUs (AMD EPYC, Intel Xeon).", "r²SCAN response to a field in our DFT code, 4 runs (97 to 104 atoms): 25 to 35 s each on one H100."]}